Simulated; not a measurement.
{"formula": "Li2MgIr", "space_group": "P-43m", "property": "surface energy and work function", "of": {"face": "(1 1 0)", "terminations": ["half a plane of Li, with Li2Mg2Ir2 at 0.17 Å beneath it as cut", "half a plane of Li, with Li4Mg2Ir2 at 2.01 Å beneath it as cut"]}, "method": {"name": "r²SCAN on a slab", "program": "dft", "known_error": "In our r²SCAN tests, work functions were 0.2 eV too low on average and up to 0.7 (37 faces of 16 crystals), and five elements' mean surface energies within 21% of measurement; compounds' are untested."}, "notes": ["The surface stress is rough: in our test on one face of a metal, it went from 0.8 to 1.9 N/m with the mesh and the thickness.", "The cut leaves half of one plane on each side, and a face that ends in a whole plane can have very different values.", "The slab's two sides differ, so its energy and stress are their means, and any pair of numbers is in the order of the terminations.", "The slab is bare and stoichiometric. A learned potential (PET-OMat) chose its cut and starting positions, from which r²SCAN relaxed it, with its middle held. A reconstruction may have been missed, and no other thickness was tried.", "The values leave out spin–orbit coupling."], "caution": "Some of these results are doubtful; see the notes after them.", "structure": {"cell": {"a": 6.151}, "sites": [["Li", "1a", 0, 0, 0], ["Li", "3d", 0.5, 0, 0], ["Li", "4e", 0.2308, 0.2308, 0.2308], ["Mg", "1b", 0.5, 0.5, 0.5], ["Mg", "3c", 0, 0.5, 0.5], ["Ir", "4e", 0.7526, 0.7526, 0.7526]], "relaxed_in": "r²SCAN", "starting_structure": "a calculated one from the Materials Project", "slab": {"atoms": 96, "thickness_A": 13.0, "surface_cell": {"a": 8.7, "b": 12.3, "gamma": 90.0}}}, "values": {"mean_surface_energy_J_per_m2": 1.15, "work_function_eV": [3.73, 3.26], "mean_tensile_surface_stress_averaged_over_directions_N_per_m": 0.6, "outer_atoms_move_out_from_slab_middle_A": [{"Li": -0.16}, {"Li": -0.18}]}, "ground_state": {"method": "r²SCAN", "program": "dft", "energy_above_hull_meV_per_atom": 122, "magnetic_order": "none"}, "notes_on_the_results": {"notes": ["Relaxing moves Li atoms by up to 1.2 Å, so the values are of a face that has rearranged, and may no longer end as it was cut.", "The cut breaks 18.7 Li–Mg (2.74 to 3.08 Å), 14.0 Li–Ir (2.64 to 2.95 Å), 7.5 Li–Li (2.46 to 2.60 Å), 7.5 Mg–Ir (2.67 to 2.69 Å) and 3.7 Mg–Mg (3.08 Å) bonds per nm², for the two new faces together.", "Another cut of this face gives 1.1 J/m², as the mean of its two sides."]}, "run_times": {"this_property": ["The learned potential PET-OMat, first guess at the structure, which DFT may not use (16 atoms): 7 s on 4 vCPUs (AMD EPYC).", "The learned potential PET-OMat, screening and relaxations of candidate slabs, 3 runs (at most 112 atoms): from 80 s (1 face) to 3.4 min (8 faces) on 16 vCPUs (AMD EPYC), summing to 6.2 min.", "r²SCAN relaxation in a fixed cell (48 atoms, 25 k-points, cell with vacuum, 4 steps): 2.2 min on 4 vCPUs (Intel Xeon Platinum 8375C).", "r²SCAN relaxation in a fixed cell, 4 runs (cell with vacuum): from 40 s (32 atoms, 36 k-points, 5 steps) to 3.7 min (96 atoms, 15 k-points, 4 steps) on 16 vCPUs, summing to 7.9 min.", "r²SCAN single point, 6 runs: from 35 s (48 atoms, 49 k-points, cell with vacuum) to 4.1 min (96 atoms, 28 k-points, cell with vacuum) on 16 vCPUs, summing to 11 min.", "r²SCAN single point, 4 runs: from 59 s (16 atoms, 891 k-points) to 12 min (32 atoms, 532 k-points) on 4 vCPUs (Intel Xeon 6975P-C), summing to 18 min.", "Together these used 8.1 vCPU-hours.", "These runs were for 5 cuts of its faces together."]}}